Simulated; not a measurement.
{"formula": "Ta", "space_group": "Im-3m", "property": "sound speeds, the Debye temperature, and rough estimates of the thermal conductivity", "method": {"name": "Christoffel's equation for sound, starting from the crystal as relaxed in r²SCAN", "program": "VASP 6.6.1", "run_in": "r²SCAN", "by_quantity": ["Debye temperature, longitudinal speed of sound, transverse speed of sound: r²SCAN, from the elastic constants"], "in_general": "The elastic constants, from strained cells in the ground state's own method, give the speeds and the Debye temperature. Cahill's model gives the conductivity of a glass, and Slack's formula a rough one for the crystal, with no scattering calculated and the anharmonicity guessed from Poisson's ratio. In our test on 51 measured crystals, with r²SCAN's elastic constants, Slack's was typically off by a factor of 2.6, either way. The ground state's own program gives the stresses. Our own scripts fit the elastic constants to them, and apply the published formulas."}, "values": {"longitudinal_sound_speed_of_a_polycrystal_in_km/s": 4.16, "shear_sound_speed_of_a_polycrystal_in_km/s": 1.95, "Debye_mean_of_the_sound_speeds_in_km/s": 2.19, "highest_sound_speed_in_any_direction_in_km/s": 4.28, "lowest_sound_speed_in_any_direction_in_km/s": 1.71, "acoustic_impedance_of_a_polycrystal_in_MRayl": 69.4, "Debye_temperature_from_the_elastic_constants_in_K": 249, "least_lattice_thermal_conductivity_at_300_K_by_Cahill's_model_in_W/(m_K)": 0.61, "lattice_thermal_conductivity_at_300_K_by_Slack's_formula_in_W/(m_K)": null}, "structure": {"cell": {"a": 3.303}, "sites": [["Ta", "2a", 0, 0, 0]], "relaxed_in": "r²SCAN", "starting_structure": "a measured one from the Crystallography Open Database"}, "notes_on_the_results": {"notes": ["Sound, from the elastic constants by VASP's r²SCAN: in a polycrystal 4.16 km/s lengthwise and 1.95 in shear, from a bulk modulus of 204 GPa, a shear modulus of 63.6 GPa and a density of 16.67 g/cm³. Its acoustic impedance is 69.4 MRayl.", "The three waves' speeds in km/s are 4.02, 2.14 and 2.14 along a. Over all directions they range from 1.71 to 4.28.", "Debye temperature: 249 K, from a mean speed of 2.19 km/s, which is over the single crystal's directions and weights the slowest waves most.", "Cahill's model gives 0.61 W/(m K) at 300 K for the conductivity that its lattice would have as a glass, which is roughly the least that it could have.", "In r²SCAN it is a metal, whose electrons carry and scatter heat, so Slack's estimate is left out."]}, "run_times": {"this_calculation": ["The learned potential PET-OMat, finite-difference Hessian to precondition DFT's relaxation, 2 runs (1 atom): 1 s each on 4 vCPUs (AMD EPYC).", "VASP, r²SCAN relaxation in a fixed cell for the elastic constants, 2 runs (1 atom, 28×28×28 k-mesh, 1 step): 1.8 to 2.6 min each on 16 vCPUs (AMD EPYC).", "Together these used 69 vCPU-minutes."]}}